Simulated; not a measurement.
{"formula": "Ba2PtZrO6", "space_group": "Fm-3m", "property": "point defect", "of": {"defect": "Cr on Zr's site"}, "method": {"name": "r²SCAN supercell at one k-point, searched from several starting structures in PBEsol, relaxed in VASP, given its energies by single points in our DFT code, corrected for its size, and set against HSE06's band edges", "program": "VASP 6.6.1 for the supercells' structures, with our DFT code for their energies, our DFT code for the band edges and the permittivity, and pydefect 0.10.1 for the correction", "known_error": "Twenty-nine levels of Ti to Cu, nearly all in tetrahedral semiconductors, were 0.2 eV from measured ones on average, but both in gaps of over 3.5 eV were 0.8 too high; formation energies were 0.5 eV off for Schottky and Frenkel pairs, nearly all in halides, and a like calculation of neutral oxygen vacancies was 0.8 eV off. All those tests but the oxygen vacancies' had VASP's energies for the supercells, and not our DFT code's. The cells weren't relaxed again in our DFT code, which would usually change the energies only slightly. A capture's relaxation and emission peak are more sensitive to that."}, "notes": ["O₂ is taken as no richer than at 1000 K and 1 bar, and all else is at 0 K.", "The remaining notes are on the crystal's structure and ground state.", "In our tests on compounds of Rh, Ir, Pd, Pt or Au with oxygen or a halogen, the gap in r²SCAN was typically 30 to 50% narrower than HSE06's, which may itself be too wide.", "With spin–orbit coupling a gap in r²SCAN is usually too narrow, so it needn't be nearer the real one than the gap without."], "caution": "Some of these results are doubtful; see the notes after them.", "values": {"host_band_gap_eV": 3.31, "stable_charges": [2, 1, 0, -1], "further_charges_may_be_stable": true, "transition_levels": [{"charges": "+2/+1", "above_valence_band_eV": 0.58, "below_conduction_band_eV": 2.73}, {"charges": "+1/0", "above_valence_band_eV": 0.88, "below_conduction_band_eV": 2.43}, {"charges": "0/-1", "above_valence_band_eV": 1.3, "below_conduction_band_eV": 2.01}], "formation_energy_with_fermi_level_at_valence_band_top_eV": {"+2": 0.75, "+1": 1.34, "0": 2.22, "-1": 3.52}, "formation_energy_with_fermi_level_in_mid_gap_eV": 1.86, "growth_for_these_energies": {"favours_the_defect": "most", "chemical_potentials_from_elements_at_0_K_eV": {"Cr": -5.23, "Zr": -9.24}, "in_equilibrium_with": ["elemental Pt", "solid BaCrO₄ from the Materials Project", "solid Ba₃Cr₂O₈ from the Materials Project", "solid Ba₄Pt₃O₉ from the Materials Project"]}, "unpaired_electrons": {"+2": 0, "+1": 1, "0": 2, "-1": 3}, "capture_of_a_carrier": {"charge_before": 0, "captures": "electron", "zero_phonon_line_eV": 2.01, "relaxation_energy_eV": 0.47, "mean_phonon_energy_meV": 75, "huang_rhys_factor": null, "classical_barrier_to_nonradiative_capture_eV": null, "emission_peak_if_radiative_eV": 1.55, "emission_width_at_300_K_eV": 0.47}}, "structure": {"cell": {"a": 8.211}, "sites": [["Ba", "8c", 0.25, 0.25, 0.25], ["Pt", "4a", 0, 0, 0], ["Zr", "4b", 0.5, 0.5, 0.5], ["O", "24e", 0.2464, 0, 0]], "relaxed_in": "r²SCAN", "starting_structure": "a calculated one from the Alexandria database"}, "ground_state": {"method": "r²SCAN", "program": "our DFT code", "energy_above_hull_meV_per_atom": 0, "magnetic_order": "none"}, "notes_on_the_results": {"notes": ["Charges from +2 to −4 were calculated, in a supercell of 60 atoms whose images lie 10.1 Å apart. There, at one mean-value k-point, away from Γ, VASP relaxed 38 defect structures with PBEsol, and then, with r²SCAN, the best at each charge that the defect held. A relaxation stops, often at its first step in the second functional, once it is predicted to gain under 4 meV more in the first or 8 meV in the second, and that gain is counted. One that runs out of steps may have up to 50 meV left. The size correction (after Kumagai and Oba) uses a static permittivity of 19.7.", "Aligned by the mean electrostatic potential, HSE06's valence-band top lies 0.90 eV below r²SCAN's, and its conduction-band bottom 0.47 eV above r²SCAN's, whose gap is 1.95 eV with the supercell's settings. These values leave out spin–orbit coupling, which narrows the ground state's gap by 0.12 eV. Unless it is said below, a deep level stays put while those edges move, so its depth changes by that edge's shift.", "The formation energies and levels are from single points in our DFT code with r²SCAN, at the same k-point, on the structures that VASP relaxed: the perfect cell's and the defect's at charges of +2, +1, 0, −1, −2, −3 and −4. The elements' energies are our DFT code's too, as the chemical potentials are. The structures, the spins, the orbitals that decide which states count and the relaxation that follows a capture are VASP's. So are r²SCAN's own gap and band edges above, and the energy by which the perfect crystal traps a carrier, which therefore compares only roughly with the energies here.", "It isn't clear whether one of its orbitals shifts with a band edge from r²SCAN to HSE06, which leaves its level (−1/−4) unsettled.", "At a charge of +2, it has 6 O at 1.91 Å, where Zr had 6 O at 2.08 Å. At a charge of +1, with one unpaired electron and 72% of the atoms' spin on one Cr, it has 6 O at 1.94 to 1.97 Å, where Zr had 6 O at 2.08 Å. At a charge of 0, with two unpaired electrons and 87% of the atoms' spin on one Cr, it has 6 O at 1.97 to 2.01 Å, where Zr had 6 O at 2.08 Å. At a charge of −1, with three unpaired electrons and 93% of the atoms' spin on one Cr, it has 6 O at 2.04 Å, where Zr had 6 O at 2.08 Å. At a charge of −4, with four unpaired electrons and 50% of the atoms' spin on one Cr, it has 6 O at 1.89 to 2.10 Å, where Zr had 6 O at 2.08 Å.", "At a charge of 0 the defect can capture an electron from the conduction-band bottom, which frees 2.01 eV. The atoms then move, by 1.3 amu^½ Å in mass-weighted distance, and give 0.47 eV to phonons, so the emission peaks at 1.55 eV. Of that relaxation, 0.23 eV is the correction for the cell's size, mostly for the ions' polarisation beyond it. The motion and its forces are only those within the cell. By the forces that set off that motion, the phonons' mean energy is 75 meV. That makes the band 0.44 eV wide at half its height in the cold, and 0.47 eV at 300 K. The classical barrier to capture and the Huang–Rhys factor are too sensitive to the small forces that were left on the initial structure to be given. Any error in HSE06's gap passes into these energies. Stiff modes rule the phonons' mean energy, so a Huang–Rhys factor made from it would be a lower bound. This isn't the light of a transition within Cr's own d or f shells, which wasn't calculated. The electron is taken from its band's edge, though by this method it first traps itself in this crystal, by 0.40 eV, which would lower the zero-phonon line by as much. In our tests in GaN, this method's emission peaks were 0.15 to 0.9 eV too low.", "Where Cr has a partly filled d or f shell, its levels are less sure, since r²SCAN misplaces such a shell. The spin isn't settled, since with two unpaired electrons the charge of −4 lies only about 0.12 eV higher than with four. This method has missed carriers that trap themselves on low-spin Co in its oxides, so it may miss one on Pt here, and a level near a band edge may in truth be deeper.", "At a charge of −4, but for the move of the conduction-band bottom to HSE06's, electrons are bound hardly more deeply than in the perfect crystal, if at all, and may lie on the host. So that charge isn't counted. The charge −2 misses being stable by 0.15 eV. But its electron is taken to move with the conduction-band bottom from r²SCAN to HSE06, which adds 0.47 eV, while those at −4 aren't, in much the same structure. So it may be stable, and its energy and levels aren't settled. Whether a charge more negative than −1 is stable isn't known, since that turns on an energy that this method can't give.", "The level (+2/+1) lies inside r²SCAN's own valence band, and would leave the gap if it moved with that edge to HSE06's. The level (+1/0) lies inside r²SCAN's own valence band, and would leave the gap if it moved with that edge to HSE06's. Only the nearest neighbours are listed, so longer bonds may be left out. In such a compound of Pt, HSE06's gap may be too wide as well as too narrow, and the levels' depths err with it. The edges' error also passes into the formation energies of charged states, and of those with a shallow or localised carrier.", "At one or more charges, the potentials at the distant atoms, on which the correction for the supercell's size is aligned, disagree among themselves. So that correction is unusually uncertain there, and the values that it's likeliest to spoil aren't given."]}, "run_times": {"this_property": ["Our DFT code, HSE06 single point (10 atoms, 4×4×4 k-mesh): 10 s on 16 vCPUs (AMD EPYC).", "Our DFT code, r²SCAN single point with band energies (10 atoms, 5×5×5 k-mesh, bands at 4 k-points): 10 s on 4 vCPUs (Intel Xeon).", "Our DFT code, r²SCAN DFPT Γ-point phonons, permittivity and Born charges with their ground state (10 atoms, 5×5×5 k-mesh, further k-points of its own for the field's response): 25 s on 16 vCPUs (AMD EPYC).", "pydefect, finite-size charge corrections, 42 runs: 1 to 3 s each on 4 vCPUs (AMD EPYC), summing to 74 s.", "Our DFT code, r²SCAN single point, 8 runs (60 atoms, 1 k-point): from 34 s to 11 min (spin-polarised) on 4 vCPUs (Intel Xeon), summing to 22 min.", "Its runs, timed or not, include those on the perfect crystal, and any on an element, but not those behind its hull of competing phases."]}}